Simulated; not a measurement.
{"formula": "FeMoO4Cl", "space_group": "P4/nmm", "property": "Raman spectrum", "method": {"name": "harmonic modes at Γ, from force constants by displacements in r²SCAN+U+rVV10, and Raman tensors by perturbation theory in PBEsol, with Placzek's formula for a powder's areas at 532 nm and 300 K, off resonance", "program": "The DFT code, with our own scripts for the modes, their symmetries and their areas", "known_error": "In our tests on 11 magnets with a gap, ten of them with a U, half of 62 measured Raman lines were met within 1.2%, and nine in ten within 3.8%; none of those crystals had an imaginary mode at Γ."}, "notes": ["Strongest means of largest area. Widths aren't calculated, and a narrow line may stand taller.", "At third order the DFT code takes a magnet only in a GGA without a U, whose gap is usually far too narrow, and the response may then be several times too large. So the lines' areas, the permittivity and any longitudinal frequency are unsettled, and nothing that rests on them counts as a value.", "Only a few kinds of bond are examined in naming a mode's motion, so it may also stretch others.", "The magnetic order has less symmetry than the atoms, and the modes are averaged over its domains, so any splitting that it causes is left out.", "Scattering by magnons is left out.", "The remaining notes are on the crystal's structure and ground state.", "In our tests on oxides, the gap in r²SCAN with a U missed measured ones by 0.5 eV on average, and was about as often too wide as too narrow.", "r²SCAN+U+rVV10 can choose the wrong magnetic order, or give one to a crystal that really has none."], "caution": "Some of these results are doubtful; see the notes after them.", "structure": {"origin_choice": 2, "cell": {"a": 6.734, "c": 4.986}, "sites": [["Fe", "2c", 0.25, 0.25, 0.2571], ["Mo", "2a", 0.75, 0.25, 0], ["O", "8i", 0.25, 0.5385, 0.2085], ["Cl", "2c", 0.25, 0.25, 0.715]], "relaxed_in": "r²SCAN+U+rVV10 (U = 2.5 eV on Fe and 2.7 eV on Mo)", "starting_structure": "a measured one from the Crystallography Open Database"}, "values": {"lines_allowed_by_symmetry": 14, "strongest_line_cm-1": null, "strongest_line_percent_of_area": null, "strongest_line_efficiency_1e-9_per_cm_per_sr": null, "total_efficiency_1e-9_per_cm_per_sr": null, "lines": [{"frequency_cm-1": 81, "symmetry": "B1g", "area_percent_of_strongest": null, "kinetic_energy_and_motion": "Mo 59%, O 41%"}, {"frequency_cm-1": 84, "symmetry": "Eg", "area_percent_of_strongest": null, "kinetic_energy_and_motion": "Cl 71%"}, {"frequency_cm-1": 101, "symmetry": "Eg", "area_percent_of_strongest": null, "kinetic_energy_and_motion": "O 39%, Fe 31%, Cl 24%"}, {"frequency_cm-1": 127, "symmetry": "A1g", "area_percent_of_strongest": null, "kinetic_energy_and_motion": "Fe 84%, Cl 16%"}, {"frequency_cm-1": 140, "symmetry": "Eg", "area_percent_of_strongest": null, "kinetic_energy_and_motion": "O 50%, Mo 45%"}, {"frequency_cm-1": 264, "symmetry": "A1g", "area_percent_of_strongest": null, "kinetic_energy_and_motion": "Cl 73%"}, {"frequency_cm-1": 288, "symmetry": "Eg", "area_percent_of_strongest": null, "kinetic_energy_and_motion": "O 72%, Mo 16%"}, {"frequency_cm-1": 339, "symmetry": "B1g", "area_percent_of_strongest": null, "kinetic_energy_and_motion": "O 81%, Mo 19%"}, {"frequency_cm-1": 341, "symmetry": "Eg", "area_percent_of_strongest": null, "kinetic_energy_and_motion": "O 51%, Fe 42%"}, {"frequency_cm-1": 357, "symmetry": "B2g", "area_percent_of_strongest": null, "kinetic_energy_and_motion": "O 100%"}, {"frequency_cm-1": 384, "symmetry": "A1g", "area_percent_of_strongest": null, "kinetic_energy_and_motion": "O 88%"}, {"frequency_cm-1": 765, "symmetry": "B1g", "area_percent_of_strongest": null, "kinetic_energy_and_motion": "O 78%, Mo 22%; stretches Mo–O"}, {"frequency_cm-1": 812, "symmetry": "Eg", "area_percent_of_strongest": null, "kinetic_energy_and_motion": "O 80%, Mo 20%; stretches Mo–O"}, {"frequency_cm-1": 986, "symmetry": "A1g", "area_percent_of_strongest": null, "kinetic_energy_and_motion": "O 100%; stretches Mo–O"}], "optical_modes_by_where_symmetry_allows_them": {"Raman": "4A1g + 3B1g + B2g + 6Eg", "infrared": "4A2u + 5Eu", "neither Raman nor infrared": "A1u + A2g + B1u + 2B2u"}, "mean_electronic_permittivity_in_PBEsol": null}, "ground_state": {"method": "r²SCAN+U+rVV10", "program": "dft", "energy_above_hull_meV_per_atom": 11, "magnetic_order": "antiferromagnetic"}, "notes_on_the_results": {"notes": ["By the unsettled areas, the line of largest area, at 264 cm⁻¹ and of symmetry A1g, has an efficiency of 7280 × 10⁻⁹ per cm and steradian, and 25% of the area of all the lines. Together, they have 28566 × 10⁻⁹ per cm and steradian.", "The line at 127 cm⁻¹ is 78% as strong as the strongest, so the calculation's error could make them change places.", "In the vibration at 264 cm⁻¹, with the largest move of an atom taken as 0.1 Å, the first-order changes of length include −0.14 to +0.14 Å for Fe–Cl (2.28 to 2.70 Å long).", "With a least direct gap of only 0.72 eV in PBEsol, the Raman strengths are rough, and in our test a gap of 1.2 eV gave ZnO the wrong strongest line. They grow fast as a gap narrows, so any error in the gap shows in them, and a laser of 2.33 eV that is near the real gap, or above it, gives other strengths, by resonance.", "An imaginary frequency means that in r²SCAN+U+rVV10 the crystal would distort along that vibration. Moving the atoms along the vibration at 38i cm⁻¹ would lower the space group to P4/n.", "An imaginary mode, A2g at 38i cm⁻¹, isn't Raman-active, and so isn't among the lines.", "Its harmonic spectrum, by frozen waves, has a mode of 38i cm⁻¹ at Γ, so the crystal may distort at 0 K, and all of this is for the undistorted structure."]}, "run_times": {"this_property": ["r²SCAN+U+rVV10 finite-difference Γ-point phonons with their ground state (28 atoms, 32 k-points, spin-polarised): 4.0 min on 16 vCPUs (AMD EPYC).", "PBEsol single point, 2 runs (28 atoms, 3×3×3 k-mesh, spin-polarised): 15 to 33 s each on 4 vCPUs (Intel Xeon).", "PBEsol single point (28 atoms, 96 k-points, spin-polarised): 11 s on 16 vCPUs (AMD EPYC).", "PBEsol DFPT Raman tensors and χ⁽²⁾ with their ground state (28 atoms, 3×3×3 k-mesh, 6×6×6 k-mesh for the field's response in a reduced basis, spin-polarised): 1.8 h on 32 vCPUs (Intel Xeon).", "PBEsol single point with band energies, 2 runs (28 atoms, 96 k-points, spin-polarised): 10 s (bands at 17 k-points) and 15 s (bands at 51 k-points) on 16 vCPUs (AMD EPYC).", "Together these used 60 vCPU-hours."]}}